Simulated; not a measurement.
{"formula": "Ba3Ta2MoO9", "space_group": "P-3m1", "property": "phonon spectrum", "method": {"name": "harmonic phonons by finite displacements in r²SCAN+U", "program": "The DFT code for the forces and phonopy 4.13 for the interpolation, with our own scripts for the force constants and sums", "known_error": "In our tests on crystals that r²SCAN makes magnetic metals, the highest optical frequency at Γ, without any longitudinal shift, was typically 4% from the measured one and at worst 19% (12 crystals), but it gave a stable ferromagnet (hcp Co) a large imaginary mode in two programs."}, "notes": ["The force constants are from frozen waves at 4 distinct wavevectors, on a superlattice that is at least 11 Å across.", "The electrons are smeared by 0.15 eV, which weakens any anomaly that comes from the Fermi surface.", "The sums over the modes are given whether or not the crystal survives to each temperature, and leave out anharmonicity, thermal expansion, the electrons' part and the spins' part.", "The k-points can move a metal's low modes far: in our tests a denser mesh raised one by half in one metal, and made a large imaginary one real in another.", "An instability that the Fermi surface causes between the calculated wavevectors could be missed, as could a weak one to a uniform strain.", "The Debye temperature is that of a Debye spectrum with the same mean frequency, and can lie far from the usual one, which rests on the sound waves.", "The dispersion's lines are in the reciprocal axes of the conventional cell, and run from Γ up to the wave that doubles the primitive cell. A point with * is interpolated, which is least sure for the lowest branches, and can make a real mode imaginary.", "The values leave out spin–orbit coupling.", "The remaining notes are on the crystal's structure and ground state.", "r²SCAN+U can choose the wrong magnetic order, or give one to a crystal that really has none."], "caution": "Some of these results are doubtful; see the notes after them.", "structure": {"cell": {"a": 5.806, "c": 7.126}, "sites": [["Ba", "1a", 0, 0, 0], ["Ba", "2d", "1/3", "2/3", 0.3382], ["Ta", "2d", "1/3", "2/3", 0.8316], ["Mo", "1b", 0, 0, 0.5], ["O", "3e", 0.5, 0, 0], ["O", "6i", 0.1713, 0.8287, 0.6749]], "relaxed_in": "r²SCAN+U (U = 2.7 eV on Mo)", "starting_structure": "a calculated one from the Alexandria database"}, "values": {"has_imaginary_modes": false, "highest_frequency_cm-1": 768, "optical_frequencies_at_gamma_cm-1": [101, 102, 102, 103, 107, 107, 124, 126, 126, 163, 163, 178, 178, 191, 196, 204, 243, 258, 258, 259, 259, 304, 304, 307, 319, 319, 329, 356, 356, 400, 402, 402, 424, 536, 536, 541, 603, 603, 627, 627, 696, 733], "frequencies_at_zone_boundary_cm-1": {"A": [70, 70, 75, 75, 100, 107, 116, 116, 116, 131, 140, 140, 141, 144, 144, 148, 148, 158, 252, 252, 254, 261, 283, 286, 286, 307, 307, 315, 315, 351, 351, 373, 382, 400, 400, 406, 543, 543, 566, 576, 576, 588, 643, 643, 768], "M": [84, 85, 86, 92, 94, 98, 99, 100, 114, 135, 141, 150, 155, 156, 169, 169, 200, 222, 228, 240, 251, 263, 290, 295, 298, 304, 326, 332, 353, 354, 360, 360, 370, 401, 405, 430, 518, 535, 550, 578, 581, 596, 630, 644, 720], "L": [89, 90, 93, 94, 96, 96, 98, 103, 119, 122, 126, 147, 160, 169, 182, 183, 200, 217, 220, 225, 251, 260, 286, 294, 306, 307, 317, 326, 329, 345, 362, 372, 376, 403, 430, 438, 525, 529, 536, 580, 588, 625, 637, 642, 694]}, "dispersion_cm-1": {"(ζ, 0, 0)": {"ζ = 0": [0, 0, 0, 101, 102, 102, 103, 107, 107, 124, 126, 126, 163, 163, 178, 178, 191, 196, 204, 243, 258, 258, 259, 259, 304, 304, 307, 319, 319, 329, 356, 356, 400, 402, 402, 424, 536, 536, 541, 603, 603, 627, 627, 696, 733], "ζ = 1/4*": [51, 54, 86, 93, 97, 100, 104, 105, 106, 127, 129, 139, 159, 165, 173, 189, 194, 203, 211, 223, 264, 271, 275, 287, 293, 306, 313, 319, 326, 345, 361, 364, 381, 393, 421, 422, 535, 539, 541, 579, 592, 605, 629, 684, 724], "ζ = 1/2": [84, 85, 86, 92, 94, 98, 99, 100, 114, 135, 141, 150, 155, 156, 169, 169, 200, 222, 228, 240, 251, 263, 290, 295, 298, 304, 326, 332, 353, 354, 360, 360, 370, 401, 405, 430, 518, 535, 550, 578, 581, 596, 630, 644, 720]}, "(ζ, ζ, 0)": {"ζ = 0": [0, 0, 0, 101, 102, 102, 103, 107, 107, 124, 126, 126, 163, 163, 178, 178, 191, 196, 204, 243, 258, 258, 259, 259, 304, 304, 307, 319, 319, 329, 356, 356, 400, 402, 402, 424, 536, 536, 541, 603, 603, 627, 627, 696, 733], "ζ = 1/3*": [82, 89, 89, 90, 91, 91, 103, 106, 106, 134, 135, 135, 175, 175, 177, 181, 206, 206, 232, 232, 237, 277, 279, 279, 319, 333, 333, 341, 347, 347, 352, 352, 356, 412, 412, 429, 521, 521, 527, 580, 610, 610, 636, 636, 694], "ζ = 1/2": [84, 85, 86, 92, 94, 98, 99, 100, 114, 135, 141, 150, 155, 156, 169, 169, 200, 222, 228, 240, 251, 263, 290, 295, 298, 304, 326, 332, 353, 354, 360, 360, 370, 401, 405, 430, 518, 535, 550, 578, 581, 596, 630, 644, 720]}, "(0, 0, ζ)": {"ζ = 0": [0, 0, 0, 101, 102, 102, 103, 107, 107, 124, 126, 126, 163, 163, 178, 178, 191, 196, 204, 243, 258, 258, 259, 259, 304, 304, 307, 319, 319, 329, 356, 356, 400, 402, 402, 424, 536, 536, 541, 603, 603, 627, 627, 696, 733], "ζ = 1/4*": [41, 41, 66, 92, 92, 102, 110, 113, 113, 127, 131, 131, 153, 153, 157, 166, 166, 184, 234, 250, 252, 252, 276, 276, 299, 305, 305, 317, 317, 346, 353, 353, 392, 401, 401, 420, 539, 539, 546, 588, 588, 637, 637, 642, 758], "ζ = 1/2": [70, 70, 75, 75, 100, 107, 116, 116, 116, 131, 140, 140, 141, 144, 144, 148, 148, 158, 252, 252, 254, 261, 283, 286, 286, 307, 307, 315, 315, 351, 351, 373, 382, 400, 400, 406, 543, 543, 566, 576, 576, 588, 643, 643, 768]}}, "density_of_states": {"bin_width_cm-1": 40, "percent_of_modes": [0, 3, 17, 8, 10, 5, 7, 9, 9, 6, 5, 0, 0, 7, 5, 4, 2, 2, 1, 0]}, "mean_frequency_cm-1": 301, "mean_frequency_by_element_cm-1": {"Ba": 106, "Ta": 178, "Mo": 235, "O": 400}, "debye_temperature_of_the_mean_frequency_K": 577, "widest_gap_cm-1": 80, "branch_groups": [{"branches": 36, "range_cm-1": [0, 438], "kinetic_energy_percent": {"O": 50, "Ba": 25, "Ta": 16}}, {"branches": 3, "range_cm-1": [518, 566], "kinetic_energy_percent": {"O": 99}}, {"branches": 6, "range_cm-1": [573, 768], "kinetic_energy_percent": {"O": 99}}], "zero_point_energy_meV_per_atom": 55.9, "vibrational_free_energy_meV_per_atom": {"50 K": 56, "100 K": 54, "200 K": 42, "298 K": 22, "600 K": -78, "1000 K": -266}, "vibrational_entropy_J_per_K_mol_atoms": {"50 K": 1.8, "100 K": 6.5, "200 K": 15.8, "298 K": 23.3, "600 K": 38.9, "1000 K": 51.1}, "isochoric_heat_capacity_J_per_K_mol_atoms": {"50 K": 4.1, "100 K": 9.9, "200 K": 17.0, "298 K": 20.4, "600 K": 23.6, "1000 K": 24.4}, "isochoric_specific_heat_at_298_K_J_per_g_K": 0.302, "mean_on_site_force_constant_N_per_m": {"Ba": 99, "Ta": 426, "Mo": 351, "O": 174}, "rms_displacement_along_one_axis_at_298_K_Å": {"Ba": 0.076, "Ta": 0.051, "Mo": 0.051, "O": 0.079}, "rms_displacement_along_one_axis_at_0_K_Å": {"Ba": 0.035, "Ta": 0.026, "Mo": 0.03, "O": 0.057}, "rms_displacement_by_axis_at_298_K_Å": {"Ba": {"c": 0.076, "perpendicular to c": 0.076}, "Ta": {"c": 0.051, "perpendicular to c": 0.052}, "Mo": {"c": 0.051, "perpendicular to c": 0.051}, "O": {"c": 0.079, "perpendicular to c": 0.079}}}, "ground_state": {"method": "r²SCAN+U", "program": "dft", "energy_above_hull_meV_per_atom": 54, "magnetic_order": "ferromagnetic"}, "notes_on_the_results": {"notes": ["The zone's boundary is listed only where a wave doubles the cell. The softest mode there has 59% of its kinetic energy on Ba and 34% on Ta, and moves the atoms mostly perpendicular to c. Ba moves furthest.", "It's calculated as a metal, without LO–TO splitting, so if the real crystal has a gap, the top of each band of modes may be too low.", "The forces are those of its calculated ferromagnetic order at 0 K.", "The remaining notes are on the crystal's structure and ground state.", "The lowest calculated mixture of competing phases rests on the fitted energy of Mo, with which that metal's compounds are usually off by 0.1 eV for each of its atoms, and seldom by over 0.3. Alloys and other metal-rich compounds of Mo are left out in r²SCAN+U, and one of them might lower the mixture.", "The Mo ions lie on a symmetry axis and, by a rough count from the net moment, may have their d level partly filled, and no run started from a Jahn–Teller distortion that alternates from ion to ion. So r²SCAN+U could have missed a gap that needs such a distortion, or an order of the orbitals or charges.", "The ground state's Fermi level lies about 0.8 eV above a gap of about 1.3 eV, with 1 electron between them for every 15 atoms.", "The crystal comes out as a metal with its U, which suits insulators: a U favours moments, and an order of charges or orbitals that would open a gap can be missed."]}, "run_times": {"this_property": ["r²SCAN+U single point, 57 runs (spin-polarised): from 14 s (15 atoms, 288 k-points) to 2.6 min (30 atoms, 144 k-points) on 16 vCPUs, summing to 87 min.", "phonopy, phonon spectrum and thermal properties from given force constants (15 atoms): 2 s on 4 vCPUs (AMD EPYC).", "phonopy, phonon density of states from given force constants (15 atoms): 2 s on 4 vCPUs (AMD EPYC).", "phonopy, phonon dispersion from given force constants (15 atoms): 2 s on 4 vCPUs (AMD EPYC).", "Together these used 23 vCPU-hours."]}}